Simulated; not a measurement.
{"formula": "KLiRhF6", "space_group": "P312", "property": "magnetic ground state among collinear orders", "method": {"name": "r²SCAN", "program": "dft", "known_error": "On insulators without a U in our tests, it told rightly whether a magnet has a net moment or is an antiferromagnet in 124 of 135, missed measured ordered moments by 0.4 μB on average, and gave an order to 9 of 22 that really have none. Its competing phases and elements may have used any of our builds. Put on one zero, their energies agreed within 0.13 meV per atom in nine of ten, but about one magnetic run in fifty ended in another state."}, "notes": ["The moments are spins alone, and a site's is that within a sphere whose radius is about 0.4 of its atom's shortest bond. That holds only a third to three quarters of a 4d or 5d ion's spin."], "caution": "Some of these results are doubtful; see the notes after them.", "values": {"magnetic_order": "ferromagnetic", "kind_of_order_is_decided_in_this_method": false, "net_moment_μB_per_formula_unit": 1.0, "magnetisation_T": 0.086, "site_moments_μB": {"Rh": 0.6, "F": 0.04}, "list_of_orders": [{"order": "spins opposed in none of the Rh–Rh pairs at 5.19 Å and all at 5.83 Å", "energy_meV_per_magnetic_atom": -0.1}, {"order": "parallel spins", "energy_meV_per_magnetic_atom": 0}, {"order": "spins opposed in 2/3 of the Rh–Rh pairs at 5.19 Å and all at 5.83 Å", "energy_meV_per_magnetic_atom": 0.0}, {"order": "spins opposed in 2/3 of the Rh–Rh pairs at 5.19 Å and none at 5.83 Å", "energy_meV_per_magnetic_atom": 0.1}]}, "structure": {"cell": {"a": 5.194, "c": 5.827}, "sites": [["K", "1a", 0, 0, 0], ["Li", "1d", "1/3", "2/3", 0.5], ["Rh", "1f", "2/3", "1/3", 0.5], ["F", "6l", 0.3697, 0.0187, 0.3156]], "relaxed_in": "r²SCAN", "starting_structure": "a calculated one from the Alexandria database"}, "ground_state": {"method": "r²SCAN", "program": "dft", "energy_above_hull_meV_per_atom": 24}, "notes_on_the_results": {"notes": ["By their coarse meshes of k-points, the list's energies can be several meV off.", "The lowest orders that were compared lie within 1 meV per magnetic atom of each other, so in this method the crystal would order only below about 10 K, if at all, unless other pairs of spins couple more strongly.", "The magnetic order is undecided, since the lowest states are too close to rank with confidence. One of them has opposed spins and no net moment, and the values are for another.", "No state is clearly lower than this one, of those found from five collinear starts. The list's distances and energies, per Rh, are from rougher runs with fewer k-points, on the structure relaxed from parallel spins. With the full k-points, and relaxed only where that promised a gain, the best other state lies 0.1 meV per Rh lower. That is so slight that parallel spins are shown by convention. In the rougher runs, an opposed order at 0.0 meV per Rh has a gap in r²SCAN that is 0.12 eV wider than parallel spins'. The list leaves out the state without moments, which lies at +271.", "Without a U, the gap in r²SCAN of a compound with moments on an open d shell can be several times too narrow.", "The ground state leaves out spin–orbit coupling, which is strong on Rh, and can change or remove the moments, and with them the order and any gap."]}}